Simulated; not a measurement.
{"formula": "Bi3CoO7", "space_group": "Ama2", "property": "effective masses", "method": {"name": "r²SCAN+U without spin–orbit coupling or phonons, as the bare bands' conductivity masses, averaged over each edge's carriers at 300 K", "program": "The DFT code and BoltzTraP2 26.3.1", "known_error": "We have no test on the edges of a gap that may lie between d levels, whose masses depend strongly on the functional and the U."}, "notes": ["A carrier's mass is the harmonic mean over directions.", "The distance to the next band is the least at one k-point, among the states within 0.1 eV of the edge.", "Coordinates of k are in the reciprocal axes of the conventional cell.", "The remaining notes are on the crystal's structure and ground state.", "In a compound of low-spin Fe, Co or Ni without moments, the gap in r²SCAN+U can be too wide as well as too narrow."], "caution": "Some of these results are doubtful; see the notes after them.", "values": {"electron_mass_mₑ": 1.7, "electron_masses_by_direction_mₑ": {"along c": 1.1, "along b": 2.1, "along a": 2.2}, "electron_density_of_states_mass_mₑ": 2.7, "effective_density_of_conduction_states_at_300_K_per_cm3": 1.1e+20, "conduction_bottom_at": "zone-boundary point k = (0.5, 0.5, 0.5)", "distance_to_the_next_conduction_band_eV": 0.12, "hole_mass_mₑ": 2.3, "hole_masses_by_direction_mₑ": {"along a": 1.4, "along b": 3.0, "along c": 3.9}, "hole_density_of_states_mass_mₑ": 5.2, "effective_density_of_valence_states_at_300_K_per_cm3": 3e+20, "valence_top_at": "zone-boundary point k = (0.5, 0.5, 0.5)", "distance_to_the_next_valence_band_eV": 0.0}, "structure": {"cell": {"a": 7.413, "b": 10.132, "c": 7.723}, "sites": [["Bi", "4a", 0, 0, 0], ["Bi", "4b", 0.25, 0.2004, 0.3363], ["Bi", "4b", 0.25, 0.2466, 0.7947], ["Co", "4a", 0, 0, 0.5805], ["O", "4b", 0.25, 0.067, 0.5838], ["O", "4b", 0.25, 0.1338, 0.0168], ["O", "4b", 0.25, 0.3429, 0.555], ["O", "8c", 0.028, 0.3734, 0.2616], ["O", "8c", 0.0433, 0.3724, 0.8919]], "relaxed_in": "r²SCAN+U (U = 2.3 eV on Co)", "starting_structure": "a calculated one from the Alexandria database"}, "ground_state": {"method": "r²SCAN+U", "program": "dft", "energy_above_hull_meV_per_atom": 86, "magnetic_order": "none"}, "notes_on_the_results": {"notes": ["The conduction band comes within 0.02 eV of its bottom at the zone-boundary point k = (0.5, 0.5, 0.5) too.", "The gap of these bands, 0.67 eV, is well under HSE06's with spin–orbit coupling, 1.37, but HSE06 can overstate the gaps of such compounds, so either may be the nearer.", "A check of the slopes at some points suggests that the interpolation makes the holes about 8% too light.", "The remaining notes are on the crystal's structure and ground state.", "The crystal's relaxation moved far from the starting structure.", "The crystal's relaxation began in space group C222_1 with 22 atoms in the primitive cell, and didn't keep that symmetry."]}, "run_times": {"this_property": ["r²SCAN+U single point with band energies, 5 runs (22 atoms, 144 k-points): from 41 s (bands at 106 k-points) to 84 s (bands at 320 k-points) on 16 vCPUs (AMD EPYC), summing to 5.0 min.", "BoltzTraP2, band interpolation and Boltzmann transport (22 atoms, 4 bands, 638 irreducible k-points): 9 s on 4 vCPUs (AMD EPYC).", "Together these used 81 vCPU-minutes."]}}